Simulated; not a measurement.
{"property": "adsorption energy", "adsorbate": "N2O", "adsorbate_name": "nitrous oxide", "adsorbate_formula": "N2O", "surface": "bare Ta(110)", "series": ["Adsorption of oxidants on bare Ta(110), changing the oxidant", "Adsorption of N2O on the close-packed faces of bare metals, changing the metal"], "definition": "The energy of the slab with one adsorbate, less those of the relaxed clean slab and the free adsorbate, so that a negative one means binding. It has no zero-point, thermal or spin–orbit term.", "method": "Plane-wave PAW DFT, with a dipole correction and Gaussian smearing of 0.2 eV, extrapolated to none. r²SCAN+rVV10 relaxed the slabs at a cutoff of 570 eV with a shifted 3×3 mesh. rev-vdW-DF2 and vdW-DF2 each relaxed the lowest structure and its references again, with no search of its own (so a looser form may be lower in it) and with the slab scaled to its own lattice, at 510 eV (570 for vdW-DF2). The free adsorbate is in a box, at Γ with 0.01 eV of smearing. The DFT code's cutoffs are the middle of a smooth edge, and its single points have its search for lower electronic states. The slab's runs have no spin.", "slab": "The slab was cut from the bulk crystal, with 4 atomic layers. The lowest 2 are held at the bulk's places. Its cell has 64 Ta, and one adsorbate on one side, which is 0.81 per nm².", "search": "The learned potential PET-MAD with D3 and another learned potential proposed poses from 208 starts and 24 further moves. DFT took a few steps in 12 trials, and went on to relax 2. The search was for the whole molecule, and didn't look for its reactions, whose products may lie much lower. Starts were put in contact, so a barrier may lie between the gas and a structure here.", "known_errors": "Against 16 measured energies of NH₃ and small organic molecules on Cu, Ag, Au and Pt, r²SCAN+rVV10 failed our check. It missed them by 0.22 eV on average (31% of their mean), always binding too strongly, and changes between like cases by 0.22 eV (42%). The other methods' errors in the energies were 11% in rev-vdW-DF2, 34% in vdW-DF2 and 55% in RPBE (4 cases). Against the RPA on its own structures, on Cu, Ru, Mo and TiN, r²SCAN+rVV10 bound molecules more strongly by 0.42 eV on average (44%, in 38 cases), and atoms and radicals by 0.45 eV (12%, in 17). rev-vdW-DF2 did so by 21% and 13%. In 70 random cases, two searches that were at least as thorough as this one differed by over 0.05 eV in five (by up to 1.2 eV, or about 50%), and in a sixth only one of them found a minimum with the molecule whole. So a lower structure is missed in a few per cent or more. In 25 cases, 1.3 to 2 times the area moved the energy by 0.02 eV on average (1%), and 0.19 at most. On ten metallic faces two more held layers moved CO's and O's energies by 0.06 eV on average (2%), and by 0.13 at most.", "adsorption_energy_eV": {"r²SCAN+rVV10": -4.0, "rev-vdW-DF2": -3.48, "vdW-DF2": -2.83}, "agreement": "The 3 functionals agree on the sign. They span 1.17 eV, or 29% of r²SCAN+rVV10's value.", "lower_product_from_another_start": {"about": "So in r²SCAN+rVV10 the whole adsorbate is at best metastable. The barrier to this wasn't calculated and may be high, and other products may lie lower.", "binding": "It is split into N2 (bonded to the surface's Ta) and O (bonded to the surface's Ta). Within the adsorbate 1 N–O bond opened.", "energy_from_the_same_zero_eV": {"r²SCAN+rVV10": -8.48, "rev-vdW-DF2": -7.57, "vdW-DF2": -7.06}}, "log10_of_the_desorption_rate_per_s": {"about": "Only an estimate, which takes the binding energy for the barrier. Its prefactor of 1e16 per second is assumed, and could be off by two or three powers of ten. Each 0.1 eV of error in the energy is about another, and r²SCAN+rVV10 mostly binds too strongly, so the true rate is probably higher, and may lie outside the range. A reaction may come first.", "150 °C": {"r²SCAN+rVV10": -32, "range_over_the_functionals": [-32, -18]}, "300 °C": {"r²SCAN+rVV10": -19, "range_over_the_functionals": [-19, -9]}}, "in_r²SCAN+rVV10": {"geometry": {"about": "A bond here is a distance within 0.4 Å of the sum of two covalent radii, or 0.3 Å with H.", "binding": "2 of its N are each bonded to 3 Ta of the surface; its O is bonded to 1 Ta of the surface.", "bonds_to_the_surface": {"adsorbate N (which had bonds to 1 N) to surface Ta": {"ang": [2.06, 2.27, 2.27], "bond_index_ICOBI": [0.7, 0.36, 0.36]}, "adsorbate N (which had bonds to 1 N and 1 O) to surface Ta": {"ang": [2.07, 2.18, 2.18], "bond_index_ICOBI": [0.44, 0.36, 0.36]}, "adsorbate O (which had bonds to 1 N) to surface Ta": {"ang": [2.13], "bond_index_ICOBI": [0.55]}}, "height_of_its_lowest_N_over_the_outermost_Ta_ang": 1.2, "its_most_changed_bonds_free_and_adsorbed_ang": {"N–N": [[1.126, 1.352]], "N–O": [[1.179, 1.389]]}, "angles_free_and_adsorbed_deg": {"at its bonded N": [[180.0], [129.9]]}, "largest_move_in_the_slab_but_for_H_ang": {"Ta": 0.28}, "shortest_distance_to_its_periodic_images_ang": 9.64}, "parts_of_the_energy_eV": {"straining_the_slab": 0.44, "straining_the_adsorbate": 3.87, "joining_the_two_in_those_shapes": -8.31}, "rVV10's_term_within_the_whole_eV": -0.26, "bader_charges_e": {"net_on_the_adsorbate's_atoms": -2.03, "at_its_closest_bonds_before_and_after": {"adsorbate O (which had bonds to 1 N)": [-0.36, -0.64], "adsorbate N (which had bonds to 1 N and 1 O)": [0.17, -0.5], "adsorbate N (which had bonds to 1 N)": [0.19, -0.89], "surface Ta": [-0.13, 0.41]}}, "dipole_of_the_free_adsorbate_debye": 0.12, "work_function_clean_and_covered_eV": [4.98, 5.06], "d_band_centre_of_the_clean_site_from_the_fermi_level_eV": {"Ta": 1.24}, "vibrations": {"about": "Harmonic and unscaled. The slab is fixed. Modes against the surface are rough, and those under 100 cm⁻¹ aren't listed.", "free_per_cm": [2343, 1338, 617, 616], "adsorbed_per_cm": [1108, 912, 617, 389, 383, 323, 280, 236, 120], "change_of_zero_point_energy_on_adsorption_eV": -0.03}, "structure": {"about": "In Å, from the slab's nearest atom, with z along the outward normal.", "cell_ang": [[11.41, 0.0, 0.0], [-3.803, 10.757, 0.0], [0.0, 0.0, 24.0]], "adsorbate": ["N 1.36 -0.96 1.22", "N 2.46 -1.74 1.10", "O 3.26 -2.30 2.08"], "nearest_atoms_of_the_slab": ["Ta 0.00 0.00 0.00", "Ta 3.95 -2.80 0.13", "Ta 0.95 -2.74 -0.12", "Ta 2.90 0.02 -0.12", "Ta 1.97 -1.39 -2.36", "Ta -1.89 -2.69 -0.12", "Ta 1.91 2.68 -0.12", "Ta 5.80 -0.07 -0.15", "Ta 2.00 -5.44 -0.15", "Ta 6.79 -2.76 -0.12"]}}, "as_the_other_functionals_relaxed_it": {"rev-vdW-DF2": {"lattice_longer_by_percent": 0.2, "bond_from_its_N_to_Ta_ang": 2.08}, "vdW-DF2": {"lattice_longer_by_percent": 2.7, "bond_from_its_N_to_Ta_ang": 2.11}}, "orbital_levels_from_the_vacuum_eV": {"about": "An empty level within 1.2 eV of the vacuum is left out.", "r²SCAN+rVV10": {"free_adsorbate": {"highest_filled": -8.64, "lowest_empty": -1.22}}}, "runs_below": "They are those on the slab with its adsorbate, and any that ran out of memory. The references' had like inputs, and are left out with their warnings. The first steps were stopped after six on purpose, which the DFT code can call a failure.", "run_times": ["relaxations with a learned potential, and not DFT (67 atoms): 21 s on one shared H100.", "search for poses with the learned potential PET-MAD-S 1.6.0 and D3 (67 atoms): 411 s on 16 vCPUs (Intel Xeon).", "run in the DFT code that needed more memory, 13 runs: 204 to 1,101 s each on 8 vCPUs (AMD EPYC, Intel Xeon).", "r²SCAN+rVV10 first steps from several poses in the DFT code, 4 runs (67 atoms): 1,002 to 3,326 s each on 16 vCPUs (AMD EPYC, Intel Xeon).", "r²SCAN+rVV10 relaxation (67 atoms): 1,944 s on 16 vCPUs (Intel Xeon).", "r²SCAN+rVV10 forces at displaced structures, for vibrations, in the DFT code (67 atoms): 3,845 s on 16 vCPUs (Intel Xeon).", "r²SCAN+rVV10 single point (67 atoms): 1,030 s on 16 vCPUs (Intel Xeon).", "r²SCAN+rVV10 single point (67 atoms): 1,475 s on 8 vCPUs (Intel Xeon).", "rev-vdW-DF2 relaxation, 2 runs (67 atoms): 424 to 980 s each on 8 vCPUs (Intel Xeon).", "rev-vdW-DF2 single point, 2 runs (67 atoms): 201 to 215 s each on 8 vCPUs (AMD EPYC).", "vdW-DF2 relaxation, 2 runs (67 atoms): 284 to 487 s each on 16 vCPUs (AMD EPYC, Intel Xeon).", "vdW-DF2 single point, 2 runs (67 atoms): 350 to 712 s each on 8 vCPUs (AMD EPYC, Intel Xeon)."]}